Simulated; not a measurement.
{"formula": "CaMg4V3O12", "space_group": "Cc", "property": "effective masses", "method": {"name": "r²SCAN+U without spin–orbit coupling or phonons, as the bare bands' conductivity masses, averaged over each edge's carriers at 300 K", "program": "The DFT code and BoltzTraP2 26.3.1"}, "notes": ["A carrier's mass is the harmonic mean over directions.", "The distance to the next band is the least at one k-point, among the states within 0.1 eV of the edge.", "A density-of-states mass is that of one band with both spins which would hold as many carriers.", "The moments are held in their order, which a real crystal may have lost at 300 K. Another order, even of nearly the same energy, can halve or double a heavy mass.", "Values are capped at 50 mₑ. A heavier mass is only rough, and the interpolation's noise can make it far too light.", "These masses can depend strongly on the U, and with the same U two codes differed by a quarter in one of our tests. Real carriers in such a crystal may hop as small polarons, which are left out.", "Coordinates of k are in the reciprocal axes of the conventional cell.", "The remaining notes are on the crystal's structure and ground state.", "r²SCAN+U can choose the wrong magnetic order, or give one to a crystal that really has none.", "A U can give moments to a compound with one d electron that really has none, as it does the metal SrVO₃, and VO₂, whose ions really pair."], "caution": "Some of these results are doubtful; see the notes after them.", "structure": {"cell": {"a": 9.75, "b": 9.747, "c": 10.698, "beta": 116.22}, "sites": [["Ca", "4a", 0.0005, 0.131, 0.0004], ["Mg", "4a", 0.125, 0.3741, 0.2544], ["Mg", "4a", 0.1266, 0.131, 0.747], ["Mg", "4a", 0.2176, 0.3686, 0.9547], ["Mg", "4a", 0.2711, 0.1269, 0.5462], ["V", "4a", 0.3319, 0.1633, 0.2504], ["V", "4a", 0.4189, 0.4237, 0.75], ["V", "4a", 0.4948, 0.1213, 1.0005], ["O", "4a", 0.0202, 0.2667, 0.816], ["O", "4a", 0.0676, 0.4618, 0.4017], ["O", "4a", 0.0897, 0.0218, 0.3791], ["O", "4a", 0.1213, 0.2517, 0.59], ["O", "4a", 0.1974, 0.2803, 0.1197], ["O", "4a", 0.2288, 0.0086, 0.1775], ["O", "4a", 0.2859, 0.2324, 0.3873], ["O", "4a", 0.2899, 0.4696, 0.8126], ["O", "4a", 0.3216, 0.1986, 0.9086], ["O", "4a", 0.4043, 0.4733, 0.1145], ["O", "4a", 0.4399, 0.2625, 0.6946], ["O", "4a", 0.4664, 0.001, 0.6014]], "relaxed_in": "r²SCAN+U (U = 1 eV on V)", "starting_structure": "a guess, made by putting other elements into another crystal's structure, and relaxing or resizing it with learned potentials"}, "values": {"electron_mass_mₑ": "over 50", "electron_masses_by_direction_mₑ": {"at 7° from c": 35, "along b": "over 50", "at 7° from the normal to the bc plane": "over 50"}, "electron_density_of_states_mass_mₑ": 15, "effective_density_of_conduction_states_at_300_K_per_cm3": 1.5e+21, "conduction_bottom_at": "Γ", "distance_to_the_next_conduction_band_of_its_spin_eV": 0.0, "distance_to_the_conduction_bottom_of_the_other_spin_eV": 0.02, "hole_mass_mₑ": 47, "hole_masses_by_direction_mₑ": {"at 2° from the normal to the bc plane": 32, "along b": 48, "at 2° from c": "over 50"}, "hole_density_of_states_mass_mₑ": 12, "effective_density_of_valence_states_at_300_K_per_cm3": 1.1e+21, "valence_top_at": "zone-boundary point k = (0, 1, 0)", "distance_to_the_next_valence_band_of_its_spin_eV": 0.0, "distance_to_the_valence_top_of_the_other_spin_eV": 2.21}, "ground_state": {"method": "r²SCAN+U", "program": "dft", "energy_above_hull_meV_per_atom": 4, "magnetic_order": "ferromagnetic", "kind_of_order_is_decided_in_this_method": false}, "notes_on_the_results": {"notes": ["Electrons, whose edge lies at Γ: 35.1 mₑ at 7° from c, 90 along b and 110 at 7° from the normal to the bc plane, with a harmonic mean of 62. Their density-of-states mass, that of one band with both spins which would hold as many carriers as all their valleys do, is 15.5 mₑ. At the edge's own wavevector, the next band of its spin lies 0.05 eV higher. Among the states within 0.1 eV of the edge, that vertical distance falls to zero. The other spin's edge lies about 0.02 eV higher.", "Holes, whose edge lies at the zone-boundary point k = (0, 1, 0): 32.1 mₑ at 2° from the normal to the bc plane, 47.6 along b and 87 at 2° from c, with a harmonic mean of 47.1. Their density-of-states mass, that of one band with both spins which would hold as many carriers as all their valleys do, is 12.1 mₑ. At the edge's own wavevector, the next band of its spin lies 0.03 eV lower. Among the states within 0.1 eV of the edge, that vertical distance falls to zero. The other spin's edge lies about 2.21 eV lower.", "The gap of these bands, 1.17 eV, is well under HSE06's, 2.69, but HSE06 can overstate the gaps of such compounds, so either may be the nearer.", "The remaining notes are on the crystal's structure and ground state.", "The magnetic order is undecided, since the lowest states are too close to rank with confidence."], "on_the_method": {"known_error": "We have no test on magnets or on bands as narrow as its electrons' and holes', whose masses depend strongly on the functional and the U, and whose real carriers often hop as small polarons."}}, "run_times": {"this_property": ["r²SCAN+U single point with band energies, 4 runs (40 atoms, 96 k-points, spin-polarised): from 92 s (bands at 50 k-points) to 7.6 min (bands at 320 k-points) on 16 vCPUs (AMD EPYC), summing to 18 min.", "BoltzTraP2, band interpolation and Boltzmann transport (40 atoms, 12 bands, 57 irreducible k-points): 5 s on 4 vCPUs (AMD EPYC).", "Together these used 4.7 vCPU-hours."]}}